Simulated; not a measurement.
{"formula": "SiC", "space_group": "P6_3mc", "property": "point defect", "of": {"defect": "Si on C's site", "site": ["C", "2a", 0, 0, 0.1874]}, "method": {"name": "HSE06 supercell at one k-point, with the atoms relaxed from where r²SCAN left them after a search in PBEsol, and corrected for its size, with r²SCAN's changes of energy in a larger supercell of 184 atoms", "program": "VASP 6.6.1, with our DFT code for the band gap and the permittivities, and pydefect 0.10.1 for the correction", "known_error": "This sort of defect wasn't checked systematically, but donors' levels deeper than 0.1 eV were 0.3 eV from measured ones on average, and anion vacancies' 0.5 eV; those tests had no larger supercell and no relaxation in the hybrid."}, "notes": ["An electron that might trap itself beside it wasn't sought. Only the nearest neighbours are listed, so longer bonds may be left out. An element's sites are numbered in the order in which the structure lists them.", "The remaining notes are on the crystal's structure and ground state.", "A crystal with this formula and space group has been made, but this one began from another, predicted structure, and needn't have the same arrangement of atoms.", "The gap in r²SCAN is typically 20 to 30% too narrow, by our tests."], "caution": "Some of these results are doubtful; see the notes after them.", "structure": {"cell": {"a": 3.078, "c": 10.076}, "sites": [["Si", "2a", 0, 0, 0], ["Si", "2b", "1/3", "2/3", 0.2501], ["C", "2a", 0, 0, 0.1874], ["C", "2b", "1/3", "2/3", 0.4381]], "relaxed_in": "r²SCAN", "starting_structure": "a calculated one from the Alexandria database"}, "values": {"host_band_gap_eV": 3.14, "stable_charges": [1, 0], "transition_levels": [{"charges": "+1/0", "above_valence_band_eV": 0.33, "below_conduction_band_eV": 2.81}], "capture_of_a_carrier": {"charge_before": 1, "captures": "electron", "zero_phonon_line_eV": 2.81, "relaxation_energy_eV": 0.37, "mean_phonon_energy_meV": 87, "huang_rhys_factor": 4.3, "classical_barrier_to_nonradiative_capture_eV": 4.02, "emission_peak_if_radiative_eV": 2.44, "emission_width_at_300_K_eV": 0.44}}, "ground_state": {"method": "r²SCAN", "program": "our DFT code", "energy_above_hull_meV_per_atom": 0, "magnetic_order": "none"}, "notes_on_the_results": {"notes": ["Charges from +4 to −2 were calculated, in a supercell of 96 atoms whose images lie 10.1 Å apart. There, at one mean-value k-point, away from Γ, VASP relaxed 46 defect structures with PBEsol, and then, with r²SCAN, the best at each charge that the defect held. A relaxation stops, often at its first step in the second functional, once it is predicted to gain under 4 meV more in the first or 8 meV in the second, and that gain is counted. One that runs out of steps may have up to 50 meV left. The size correction (after Kumagai and Oba) uses a static permittivity of 9.8 to 10.4 by axis. Each of two sites of C had its own search through the charges. The numbers here are for the site C1, on which the defect costs least in r²SCAN, to within 0.1 eV, in mid-gap.", "VASP then relaxed the perfect cell and six of the defect's structures in HSE06, on the same lattice. The perfect cell's atoms hardly moved. The valence-band top is the perfect cell's highest level, moved by r²SCAN's step from its k-point to the true top, and the gap of 3.1 eV is HSE06's by our DFT code.", "With r²SCAN, VASP also relaxed the states that are stable or nearly so in a larger supercell, of 184 atoms whose images lie 13.0 Å apart, and corrected them likewise. That changed their energies by +0.01 eV at +1 and −0.05 eV at 0. HSE06 wasn't run in that cell, and its energies at those charges are given the same changes.", "As the Fermi level rises through the gap, the defect's charge goes from +1 to 0. (+1/0) lies 0.33 eV above the valence-band top and 2.81 eV below the conduction-band bottom. No negative state was found to be stable in the gap.", "Counting from the valence-band top, the study from r²SCAN's energies, in the same gap, has (+1/0) at 0.56 eV.", "At a charge of 0, it has 4 Si at 2.15 Å, where C had 4 Si at 1.89 Å. At a charge of +1, with one unpaired electron and 32% of the atoms' spin on one Si and one C, it has 4 Si at 2.15 to 2.22 Å, where C had 4 Si at 1.89 Å.", "The defect's own relaxation in HSE06 gained 0.34 eV at +4, 0.03 eV at +3, 0.05 eV at +2, 0.01 eV at +1 and 0.01 eV at 0.", "At a charge of +1 the defect can capture an electron from the conduction-band bottom, which frees 2.81 eV. The atoms then move, by 0.7 amu^½ Å in mass-weighted distance, and give 0.37 eV to phonons, so the emission peaks at 2.44 eV. Of that relaxation, 0.09 eV is the correction for the cell's size, mostly for the ions' polarisation beyond it. The motion and its forces are only those within the cell. By the forces that set off that motion, the phonons' mean energy is 87 meV, and so the Huang–Rhys factor is 4.3. That makes the band 0.42 eV wide at half its height in the cold, and 0.44 eV at 300 K. The two states' parabolas cross 4.0 eV up, which is the classical barrier to capture without light. Any error in HSE06's gap passes into these energies. Stiff modes rule the phonons' mean energy, so the Huang–Rhys factor is a lower bound. In our one test, HSE06 put the emission of C in GaN 0.6 eV too low.", "The levels on the other site are only for information, and are from r²SCAN's energies in the first supercell, counted from HSE06's valence-band top. On C2 it costs 0.03 eV more in mid-gap, and has (+1/0) at 0.62 eV.", "HSE06 often makes so wide a gap too narrow, by a few tenths of an eV or, in the widest, by over 2 eV, so levels may lie further from one edge or both than is given, and one just inside the true gap may be missed.", "The remaining notes are on the crystal's structure and ground state.", "Another structure of this formula is level with the crystal within the error of its estimate. The estimate rests on a stored DFT result in VASP's r²SCAN, shifted by a fit to the scale of our DFT code's r²SCAN. Only the shift depends on a structure that a learned potential relaxed."]}, "run_times": {"this_property": ["Our DFT code, r²SCAN single point (8 atoms, 192 k-points): 10 s on 4 vCPUs (Intel Xeon).", "Our DFT code, HSE06 single point with band energies (8 atoms, 192 k-points, bands at 2 k-points): 10 s on 16 vCPUs (Intel Xeon).", "Our DFT code, r²SCAN single point with band energies (8 atoms, 300 k-points, bands at 4 k-points): 7 s on 4 vCPUs (Intel Xeon).", "Our DFT code, r²SCAN DFPT Γ-point phonons, permittivity and Born charges with their ground state (8 atoms, 192 k-points, 192-point k-mesh for the density and further k-points of its own for the field's response): 13 s on 16 vCPUs (Intel Xeon).", "pydefect, finite-size charge corrections, 64 runs: 2 to 6 s each on 4 vCPUs, summing to 2.9 min.", "Its runs, timed or not, include those on the perfect crystal, and the semilocal search for the defect's structures."]}}